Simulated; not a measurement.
{"formula": "Ba4SrSn5O15", "space_group": "P4/mmm", "property": "orbital make-up of the electronic states", "method": {"name": "r²SCAN, with Löwdin's projections of the states", "program": "our DFT code", "known_error": "In our tests on 61 crystals, our DFT code and VASP agreed within 0.05 eV on a centre and 1 point on a share nine times in ten, but another choice of orbitals often changes a share by 10 to 60% of itself, and typically moves a centre by 0.1 eV, or by 0.3 for an early metal's d and 0.7 for a metal's p."}, "notes": ["Our DFT code projects the states on free atoms' orbitals, made orthogonal by Löwdin's method, and our own script averages over energy, so counts and shares are approximate.", "A shell's centre is the mean energy of the middle 80% of its filled states, over all its element's atoms, and its marks are the means around their 10% and 90% points. Its count includes its share of the bonds, so a formally empty shell has one too.", "What a shell has below the lowest energy that is counted, as in the 2s bands of N, O and F, is left out, so its count can be short.", "Energies are from the valence-band top, and states are counted down to −12 eV, or −17 for Ba 5p and Sn 5s. A shell may have gaps between its marks, so its centre is a mean and needn't be a level. Weight in a distant band can pull a mark far out, and the centre too.", "The shares of the highest filled and the lowest empty state are means over any states that are degenerate with them. Those within 0.3 eV can differ, since a flatter band nearby can outweigh that state.", "The rest of the states lies in shells that aren't named, such as most elements' outer s, or in no orbital, as between the atoms. Most metals' empty p shells aren't projected on, so their neighbours' counts and shares take in part of that weight.", "The empty d shells of Ba and Sr are projected on for the shares, and not for the counts.", "The d shells of Ba and Sr are wide enough to take in part of the neighbours' states, so their weight in the filled states can be too high.", "These states are calculated without spin–orbit coupling, which would split Ba 5p and Sn 5p.", "The remaining notes are on the crystal's structure and ground state.", "The gap of an oxide of Zn, Cd, In or tetravalent Sn in r²SCAN is often half the real one."], "values": {"filled_shells": {"Ba 5p": {"electrons_per_atom": 5.9, "centre_eV": -10.37, "lower_mark_eV": -10.6, "upper_mark_eV": -9.3}, "Sn 5s": {"electrons_per_atom": 0.6, "centre_eV": -6.77, "lower_mark_eV": -9.2, "upper_mark_eV": -4.5}, "Sn 5p": {"electrons_per_atom": 0.9, "centre_eV": -3.95, "lower_mark_eV": -6.8, "upper_mark_eV": -1.8}, "O 2p": {"electrons_per_atom": 5.2, "centre_eV": -1.79, "lower_mark_eV": -5.0, "upper_mark_eV": -0.5}}, "shares_within_0.3_eV_of_the_valence_band_top_percent": {"O 2p": 97, "Ba 5d": 1, "the rest": 1}, "shares_within_0.3_eV_of_the_conduction_band_bottom_percent": {"Sn 5s": 63, "O 2p": 6, "Sn 5p": 1, "the rest": 30}, "shares_of_the_highest_filled_state_percent": {"O 2p": 99, "Ba 5d": 1, "the rest": 1}, "shares_of_the_lowest_empty_state_percent": {"Sn 5s": 66, "the rest": 33}}, "structure": {"cell": {"a": 4.117, "c": 20.585}, "sites": [["Ba", "2g", 0, 0, 0.1979], ["Ba", "2g", 0, 0, 0.3994], ["Sr", "1a", 0, 0, 0], ["Sn", "1d", 0.5, 0.5, 0.5], ["Sn", "2h", 0.5, 0.5, 0.098], ["Sn", "2h", 0.5, 0.5, 0.2989], ["O", "1c", 0.5, 0.5, 0], ["O", "2e", 0, 0.5, 0.5], ["O", "2h", 0.5, 0.5, 0.1985], ["O", "2h", 0.5, 0.5, 0.3995], ["O", "4i", 0, 0.5, 0.0963], ["O", "4i", 0, 0.5, 0.2988]], "relaxed_in": "r²SCAN", "starting_structure": "a calculated one from the Materials Project"}, "ground_state": {"method": "r²SCAN", "program": "our DFT code", "energy_above_hull_meV_per_atom": 7, "magnetic_order": "none"}, "notes_on_the_results": {"notes": ["The highest energy at which Ba 5p holds most of the states is −10.11 eV, and the next band begins 1.30 eV above that."]}, "run_times": {"this_property": ["Our DFT code, r²SCAN single point with density of states, 2 runs (25 atoms, 108 k-points, 588-point k-mesh for the density of states): 35 to 42 s each on 16 vCPUs (AMD EPYC).", "Of these, the runs added for the analysis of the shells (methods run: r²SCAN) used 11 vCPU-minutes.", "Of these, the runs added for the analysis of the band edges (methods run: r²SCAN) used 9.3 vCPU-minutes.", "A calculation may also rest on runs that weren't added for it."]}}